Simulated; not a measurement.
{"formula": "HgIn2Te4", "space_group": "I-4", "property": "relaxed structure and ground state", "method": {"name": "BLYP", "program": "dft", "in_general": "The crystal is relaxed with density functional theory in a plane-wave PAW code, using BLYP, a GGA functional, with spin. DFT starts from a learned potential's guess (PET-MAD or PET-OMat) where that lies near the starting structure, and from the starting structure too where the guess goes far. A few collinear magnetic orders are tried wherever a moment survives, and the relaxation keeps the starting symmetry unless such an order lowers it. All this is at 0 K, for perfectly ordered crystals, without zero-point energy, spin–orbit coupling, a Hubbard U or long-range dispersion forces.", "caveats": ["Spin–orbit coupling, which is left out, may narrow or close this gap. In our tests on 257 tellurides, pooled over methods from PBE and r²SCAN to hybrids and G₀W₀, it took 0.2 eV off the gap in the median, and up to 0.6.", "Two orderings of Hg and In have been reported. This is the one in I-4, and the one in I-42m is calculated apart."]}, "structure": {"cell": {"a": 6.634, "c": 13.068}, "sites": [["Hg", "2a", 0, 0, 0], ["In", "2b", 0, 0, 0.5], ["In", "2c", 0, 0.5, 0.25], ["Te", "8g", 0.2309, 0.2608, 0.6347]], "relaxed_in": "BLYP", "starting_structure": "a measured one from the Crystallography Open Database", "before_relaxation": {"space_group": "I-4", "cell": {"a": 6.186, "c": 12.37}, "sites": [["Hg", "2a", 0, 0, 0], ["In", "2b", 0, 0, 0.5], ["In", "2c", 0, 0.5, 0.25], ["Te", "8g", 0.23, 0.27, 0.635]]}}, "values": {"volume_Å3_per_atom": 41.08, "density_g_per_cm3": 5.43, "formation_energy_eV_per_atom": -0.314, "band_gap_eV": 0.4, "least_direct_gap_eV": 0.4, "magnetic_order": "none"}, "measured": ["Measured at an unlisted temperature: a = 6.186 Å and c = 12.370 Å (Hahn et al., Zeitschrift für anorganische und allgemeine Chemie 279, 241, 1955; COD 1537380). The relaxed volume is 21.5% larger. In the measured cell, the relaxed fractional coordinates put every atom within 0.06 Å of its measured place."], "notes_on_the_results": {"notes": ["Relaxed HgIn₂Te₄: space group I-4, 7 atoms in the primitive cell, 41.08 Å³ per atom, 5.43 g/cm³", "Neighbours: Hg has 4 Te at 2.97 Å [HgTe₄ tetrahedron]. In1 has 4 Te at 2.91 Å [InTe₄ tetrahedron, angles 105 to 112°]. In2 has 4 Te at 2.91 Å [InTe₄ tetrahedron, angles 106 to 118°]. Te has 2 In at 2.91 Å and 1 Hg at 2.97 Å.", "Formation energy: −0.314 eV per atom, from solid Hg (space group R-3m), tetragonal In (space group I4/mmm) and trigonal Te (space group P3_121).", "Magnetism: no moments survive from a start with parallel spins.", "Band gap (BLYP): 0.40 eV, direct, at Γ. Spin–orbit coupling, which is left out, may narrow or close this gap. In our tests on 257 tellurides, pooled over methods from PBE and r²SCAN to hybrids and G₀W₀, it took 0.2 eV off the gap in the median, and up to 0.6."]}, "run_times": {"this_calculation": ["BLYP single point, 4 runs (7 atoms): from 5 s (4×4×4 k-mesh, light settings) to 9 s (128 k-points) on 4 vCPUs (AMD EPYC), summing to 29 s.", "BLYP relaxation, 2 runs (7 atoms): 11 s (128 k-points, 2 steps) and 26 s (75 k-points, 7 steps) on 4 vCPUs (AMD EPYC).", "BLYP single point with band energies, 2 runs (7 atoms, 75 k-points): 6 s (bands at 3 k-points) and 17 s (bands at 80 k-points) on 4 vCPUs (AMD EPYC).", "Together these used 5.9 vCPU-minutes."]}}